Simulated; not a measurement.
{"material": "YGa₂ on CdS(000-1)", "family": "metallic compounds on III–V and II–VI semiconductors", "design": {"semiconductor": "CdS", "face": "(000-1)", "contact": "YGa2"}, "name": "YGa₂ on CdS(000-1)", "semiconductor": "CdS", "semiconductor_face": "(000-1)", "contact": "YGa2", "contact_structure": "relaxed from COD 1523117", "contact_space_group": "P6/mmm", "spin": "none, so any magnetic order is left out", "terminating_element": null, "segregated_element": null, "method": "Periodic cells of alternating semiconductor and contact, each with two interfaces and its own orientation of the contact, which takes the strain. The learned potential PET-MAD chose each cell's endings and arrangement. Our DFT code then relaxed all but the semiconductor's middle in r²SCAN (PAW, 480 eV). A barrier joins r²SCAN's Fermi level to the bulk's HSE06 band edges through the electrostatic potential in that middle, with spin–orbit coupling in the valence edge. It is the named face's, and the interface energy is the mean of that face's and the opposite one's. The interface energy is against the bulk semiconductor and the strained contact, whose strain energy is the learned potential's, at the chemical potentials given, which are in the middle of any range that is left free, and against the pure element for any added atoms. That with no reservoir has each cell at the potentials that favour it least, of those that the two crystals allow. A relaxation has settled once its forces are under 0.12 eV/Å and the next step promises under 0.03 eV, or once they are under 0.35 eV/Å and two steps have gained under 0.03 eV.", "check_against_measurements": {"summary": "This method failed its comparison with measurements on such contacts. Against 47 published barriers of cleanly laid contacts on III–V crystals, nearly all pure metals and two on an antimony-covered face, it was 0.30 eV off (root mean square), and 0.19 eV too low on average. The difference between two contacts on one crystal was 0.22 eV off, which is worse than the 0.17 eV of predicting none, though the difference between two semiconductors under one metal did beat that. These compounds, the ordered alloys and interface energies are unchecked. So these values are this method's, and aren't known to be a real contact's.", "properties": {}}, "notes": ["on this polar face the barrier is rough, as the potential's slope in the semiconductor's middle is followed in a straight line to the face", "every interface is clean and at 0 K; the search lets the outer 3 to 4 Å of each crystal mix, which for a reactive metal can take up most or all of the contact, as that may be only 11 Å thick", "the search is short and can miss the lowest arrangement, and the barriers have no image lowering or band bending", "the k-mesh is shifted to leave out the zone's centre, so states at a band's very edge aren't sampled; a negative barrier means that the Fermi level lies in the band, and its size is rough", "VASP supplied the band edges' small steps from the k-mesh to the true extrema, and the spin–orbit shift", "the search could add or remove outer atoms, so the element that meets the contact needn't be the one that usually ends this face", "the comparison with measurements above has no II–VI crystal; in a separate one, electron barriers on ZnS, ZnTe and CdTe were nearly 0.4 eV too low"], "caution": "Some of these results are doubtful; see the notes after them.", "electron_barrier_eV": -0.24, "hole_barrier_eV": 2.4, "hse06_band_gap_eV": 2.16, "interface_energy_J_per_m2": -1.89, "interface_energy_with_no_reservoir_J_per_m2": -0.07, "values_are": "means over the cells", "cells_without_a_result": 0, "barrier_standard_error_eV": 0.14, "barrier_standard_error_is": "from the 0.14 eV by which such a contact's cells usually scatter", "chemical_potentials_against_the_elements_eV": {"Cd": -0.81, "S": -0.81, "Y": -1.18, "Ga": -0.59}, "cells": [{"contact_face": "(0001)", "contact_strains_percent": [-0.1, -0.1], "area_angstrom2": 45.2, "formula": "Cd21Ga18S25Y15", "electron_barrier_eV": -0.24, "hole_barrier_eV": 2.4, "interface_energy_J_per_m2": -1.89, "rough_electron_barrier_at_the_opposite_face_eV": 1.3, "depth_of_the_deepest_atom_whose_bonding_differs_from_the_bulks_angstrom": 4.4, "k_mesh": [4, 4, 1], "largest_force_eV_per_angstrom": 0.064, "relaxation_settled": true, "thickest_mixed_layer_angstrom": 1.8, "contact_atoms": 33, "contact_atoms_over_3.6_angstrom_from_the_semiconductors": 24, "structure_from_the_learned_potential": {"lattice_angstrom": [[6.256, 3.612, 0.0], [-6.256, 3.612, 0.0], [0.587, 2.364, 41.858]], "species": ["Ga", "Ga", "Ga", "Ga", "Ga", "Ga", "Y", "Y", "Y", "S", "S", "S", "Y", "Y", "S", "S", "S", "Cd", "Cd", "Cd", "Cd", "Cd", "Cd", "S", "S", "S", "Cd", "Cd", "Cd", "S", "S", "S", "Cd", "Cd", "Cd", "S", "S", "S", "Cd", "Cd", "Cd", "S", "S", "S", "Cd", "Cd", "Cd", "S", "S", "S", "Cd", "Cd", "Cd", "S", "Y", "S", "S", "S", "Y", "Y", "Y", "Ga", "Ga", "Ga", "Ga", "Ga", "Ga", "Y", "Y", "Y", "Ga", "Ga", "Ga", "Ga", "Ga", "Ga", "Y", "Y", "Y"], "cartesian_positions_angstrom": [[-0.402, 2.475, -16.498], [3.764, 2.486, -16.49], [1.693, 6.101, -16.498], [-0.392, 4.889, -15.966], [3.767, 4.893, -15.951], [1.681, 1.283, -15.952], [-2.441, 3.726, -14.13], [5.846, 3.634, -14.125], [1.651, 3.707, -14.11], [-0.421, 2.347, -12.575], [1.798, 6.191, -12.577], [3.678, 2.532, -12.553], [3.758, 4.933, -10.89], [1.656, 1.268, -10.873], [1.806, 3.622, -9.713], [-3.067, 3.382, -9.219], [-0.438, 0.686, -9.246], [0.814, 5.765, -8.18], [-0.678, 3.204, -7.98], [3.377, 2.774, -7.642], [-4.17, 4.816, -5.5], [-2.085, 1.204, -5.5], [0.0, 4.816, -5.5], [-2.085, 3.612, -4.666], [0.0, 0.0, -4.666], [2.085, 3.612, -4.666], [-2.085, 3.612, -2.112], [0.0, 0.0, -2.112], [2.085, 3.612, -2.112], [-4.17, 4.816, -1.277], [-2.085, 1.204, -1.277], [0.0, 4.816, -1.277], [-4.17, 4.816, 1.277], [-2.085, 1.204, 1.277], [0.0, 4.816, 1.277], [-2.085, 3.612, 2.112], [0.0, 0.0, 2.112], [2.085, 3.612, 2.112], [-2.085, 3.612, 4.666], [0.0, 0.0, 4.666], [2.085, 3.612, 4.666], [-4.17, 4.816, 5.5], [-2.085, 1.204, 5.5], [0.0, 4.816, 5.5], [0.003, 4.889, 8.034], [4.189, 4.777, 8.03], [1.95, 1.155, 8.024], [-2.111, 3.628, 8.735], [2.068, 3.586, 8.779], [-0.026, 0.011, 9.205], [-1.454, 2.728, 11.121], [-2.382, 5.742, 11.045], [1.152, 3.469, 11.306], [2.448, 5.672, 11.869], [-5.922, 3.624, 12.048], [2.143, 1.277, 13.807], [-1.501, 1.028, 13.859], [0.077, 4.953, 13.906], [-3.771, 2.304, 14.76], [-1.965, 5.989, 15.243], [0.23, 2.513, 15.264], [2.28, 3.697, 17.114], [-1.934, 3.613, 17.114], [-6.048, 3.625, 17.221], [-3.993, 4.861, 17.619], [-1.878, 1.226, 17.64], [0.168, 4.842, 17.656], [-1.912, 6.048, 19.4], [0.19, 2.438, 19.404], [-3.986, 2.449, 19.394], [-1.901, 3.644, 21.584], [-6.073, 3.646, 21.596], [2.27, 3.647, 21.583], [-3.986, 4.849, 21.353], [-1.902, 1.238, 21.337], [0.184, 4.848, 21.342], [-1.9, 6.056, 23.564], [0.182, 2.441, 23.565], [-3.984, 2.44, 23.567]]}, "structure_relaxed_in_r2scan": {"lattice_angstrom": [[6.256, 3.612, 0.0], [-6.256, 3.612, 0.0], [0.653, 2.47, 42.043]], "species": ["Ga", "Ga", "Ga", "Ga", "Ga", "Ga", "Y", "Y", "Y", "S", "S", "S", "Y", "Y", "S", "S", "S", "Cd", "Cd", "Cd", "Cd", "Cd", "Cd", "S", "S", "S", "Cd", "Cd", "Cd", "S", "S", "S", "Cd", "Cd", "Cd", "S", "S", "S", "Cd", "Cd", "Cd", "S", "S", "S", "Cd", "Cd", "Cd", "S", "S", "S", "Cd", "Cd", "Cd", "S", "Y", "S", "S", "S", "Y", "Y", "Y", "Ga", "Ga", "Ga", "Ga", "Ga", "Ga", "Y", "Y", "Y", "Ga", "Ga", "Ga", "Ga", "Ga", "Ga", "Y", "Y", "Y"], "cartesian_positions_angstrom": [[-0.48, 2.374, -16.754], [3.688, 2.387, -16.746], [1.61, 6.0, -16.735], [-0.479, 4.788, -16.236], [3.69, 4.793, -16.218], [1.607, 1.181, -16.223], [-2.519, 3.619, -14.341], [5.773, 3.536, -14.352], [1.561, 3.614, -14.34], [-0.47, 2.228, -12.89], [1.723, 6.049, -12.884], [3.569, 2.438, -12.893], [3.678, 4.778, -11.134], [1.611, 1.122, -11.102], [1.754, 3.472, -9.855], [-2.669, 3.484, -9.869], [-0.495, 0.116, -9.838], [-0.04, 5.022, -8.337], [-1.231, 2.026, -7.972], [3.083, 2.115, -7.922], [-4.17, 4.816, -5.5], [-2.085, 1.204, -5.5], [0.0, 4.816, -5.5], [-2.085, 3.612, -4.666], [0.0, 0.0, -4.666], [2.085, 3.612, -4.666], [-2.085, 3.612, -2.112], [0.0, 0.0, -2.112], [2.085, 3.612, -2.112], [-4.17, 4.816, -1.277], [-2.085, 1.204, -1.277], [0.0, 4.816, -1.277], [-4.17, 4.816, 1.277], [-2.085, 1.204, 1.277], [0.0, 4.816, 1.277], [-2.085, 3.612, 2.112], [0.0, 0.0, 2.112], [2.085, 3.612, 2.112], [-2.085, 3.612, 4.666], [0.0, 0.0, 4.666], [2.085, 3.612, 4.666], [-4.17, 4.816, 5.5], [-2.085, 1.204, 5.5], [0.0, 4.816, 5.5], [0.042, 4.87, 8.036], [4.216, 4.758, 8.032], [1.976, 1.14, 8.02], [-2.083, 3.616, 8.728], [2.105, 3.558, 8.832], [-0.003, -0.005, 9.211], [-1.486, 2.833, 11.191], [-2.34, 5.783, 10.946], [1.17, 3.51, 11.384], [2.427, 5.715, 11.903], [-5.957, 3.653, 12.114], [2.119, 1.314, 13.813], [-1.544, 1.056, 13.905], [0.046, 4.972, 13.911], [-3.837, 2.355, 14.868], [-1.968, 6.015, 15.288], [0.204, 2.527, 15.303], [2.263, 3.695, 17.146], [-1.951, 3.621, 17.142], [-6.057, 3.634, 17.231], [-4.003, 4.875, 17.607], [-1.89, 1.23, 17.631], [0.149, 4.848, 17.635], [-1.914, 6.058, 19.408], [0.176, 2.454, 19.402], [-4.003, 2.45, 19.4], [-1.914, 3.648, 21.489], [-6.082, 3.649, 21.495], [2.259, 3.649, 21.48], [-3.996, 4.857, 21.44], [-1.915, 1.247, 21.44], [0.173, 4.858, 21.442], [-1.918, 6.058, 23.536], [0.175, 2.443, 23.531], [-3.993, 2.449, 23.541]]}}], "notes_on_the_results": {"notes": ["in cell 1 the two interfaces together are rich in the semiconductor's anions, as the search could choose among a face's endings and add atoms; a real contact with fewer to draw on could have another barrier", "at electron barriers under 0.18 eV the Fermi level is inside r²SCAN's own conduction band, whose electrons may hold the barrier up", "in its cell the two crystals have mixed, so the interface isn't abrupt: the barrier there is that of the mixed layer found, and not of the contact's own crystal and face, and the interface energy includes the heat of that reaction, as far as this thin cell and short search let it go", "the search could add or remove atoms at the chemical potentials given, as if from a reservoir, and the interface energy includes what that gained; had the two crystals been their only source, with pure elements left over, the same cells would give −0.07 J/m², or less if those elements reacted in turn", "the calculated gap is 0.2 to 0.4 eV narrower than the measured one"]}, "run_times": ["structure search with the learned potential PET-MAD, 2 runs (79 to 103 atoms): 426 to 476 s each on 16 vCPUs (AMD EPYC).", "r²SCAN relaxation in our DFT code (79 atoms): 122 s on 16 vCPUs (AMD EPYC).", "r²SCAN single point in our DFT code (79 atoms): 164 s on 16 vCPUs (AMD EPYC)."]}